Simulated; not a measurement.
{"formula": "Rh2CoSb", "space_group": "I4/mmm", "property": "magnetic ground state among collinear orders", "method": {"name": "r²SCAN", "program": "dft", "known_error": "On metals of V to Ni other than oxides and halides in our tests, it told rightly whether a magnet has a net moment or is an antiferromagnet in 82 of 96, made strong magnets' net moments 14% too large on average, and gave moments to 13 of 22 that have no magnetic order."}, "notes": ["The moments are spins alone, and a site's is that within a sphere whose radius is about 0.4 of its atom's shortest bond.", "The values with spin–orbit coupling rest on a further run, with no atom moved and the spins started along c. All the others leave it out.", "The polarisation is averaged over about 0.1 eV.", "Moments that are too large can reverse the polarisation's sign, as they do in iron.", "r²SCAN puts the magnetic metals Cr, Fe and Co too low in energy beside many of their compounds, so one that has been made can seem unstable, most of all where that element is among its competing phases.", "In our tests r²SCAN made most magnetic metals' net moments too large, a few by over half. A weak moment can be several times too large, and even a large one may not be real."], "caution": "Some of these results are doubtful; see the notes after them.", "structure": {"cell": {"a": 4.026, "c": 7.189}, "sites": [["Rh", "4d", 0, 0.5, 0.25], ["Co", "2a", 0, 0, 0], ["Sb", "2b", 0, 0, 0.5]], "relaxed_in": "r²SCAN", "starting_structure": "a calculated one from the Materials Cloud three-dimensional crystals database, as copied in the data set Massive Atomic Diversity"}, "values": {"magnetic_order": "ferromagnetic", "kind_of_order_is_decided_in_this_method": true, "net_moment_μB_per_formula_unit": 2.21, "magnetisation_T": 0.44, "site_moments_μB": {"Rh": 0.19, "Co": 1.98}, "spin_polarisation_at_fermi_level_percent": 5, "with_spin_orbit": {"sizes_of_spin_moments_μB": {"Rh": 0.19, "Co": 1.97}, "net_spin_moment_μB_per_formula_unit": 2.21}, "without_it_on_the_same_k_points": {"sizes_of_spin_moments_μB": {"Rh": 0.19, "Co": 1.98}, "net_spin_moment_μB_per_formula_unit": 2.21}, "list_of_orders": [{"order": "parallel spins", "energy_meV_per_magnetic_atom": 0}, {"order": "spins opposed in half of the Co–Co pairs at 4.02 Å, 1/4 at 4.59 Å and none at 7.19 Å", "energy_meV_per_magnetic_atom": 66}, {"order": "spins opposed in all of the Co–Co pairs at 4.02 Å, half at 4.59 Å and all at 7.19 Å", "energy_meV_per_magnetic_atom": 83}, {"order": "spins opposed in half of the Co–Co pairs at 4.02 Å, half at 4.59 Å and none at 7.19 Å", "energy_meV_per_magnetic_atom": 105}]}, "measured": ["Measured: ordered moment 0.25 μB (tetragonal D022 Heusler, single crystal, for Rh, 10 K, single-crystal neutron diffraction).", "Measured: ordered moment 1.95 μB (single crystal, for Co, 25 K, XMCD sum rules).", "Measured: ordered moment 0.3 μB (single crystal, for Rh, 25 K, XMCD sum rules).", "Measured: ordered moment 2.24 μB (tetragonal D022 Heusler, single crystal, for Co, 10 K, single-crystal neutron diffraction).", "Measured: saturation moment per atom 0.65 μB (tetragonal D0_22 Heusler, single crystal, 2 K, magnetometry)."], "ground_state": {"method": "r²SCAN", "program": "dft", "energy_above_hull_meV_per_atom": 37}, "notes_on_the_results": {"notes": ["By their coarse meshes of k-points, the list's energies can be several meV off.", "This is the lowest state found from eight collinear starts. The list's distances and energies, per Co, are from rougher runs with fewer k-points, on the structure relaxed from parallel spins. With the two compared states relaxed and with the full k-points, the best other state of short period (spins opposed in all of the pairs at 4.02 Å, half at 4.59 Å and none at 7.19 Å) lies 110 meV per Co higher. An order that turns over less often, as with two layers up and two down, lies closer to parallel spins, at +66 meV per Co in the rougher runs, but isn't counted as the best other state. The list leaves out further states, from +112 up."]}}